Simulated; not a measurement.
{"formula": "KPt2S3", "space_group": "R-3m", "property": "point defect", "of": {"defect": "P on S's site"}, "method": {"name": "HSE06 supercell at one k-point, with the atoms held where r²SCAN left them after a search in PBEsol, and corrected for its size", "program": "VASP 6.6.1, with our DFT code for the band gap and the permittivities, and pydefect 0.10.1 for the correction"}, "notes": ["Charges from +1 to −1 were calculated, in a supercell of 48 atoms whose images lie 10.4 Å apart. There, at one mean-value k-point, away from Γ, VASP relaxed eight defect structures with PBEsol, and then, with r²SCAN, the best at each charge that the defect held. A relaxation stops, often at its first step in the second functional, once it is predicted to gain under 4 meV more in the first or 8 meV in the second, and that gain is counted. One that runs out of steps may have up to 50 meV left. The size correction (after Kumagai and Oba) uses a static permittivity of 5.4 to 13.2 by axis.", "Only the nearest neighbours are listed, so longer bonds may be left out.", "The remaining notes are on the crystal's structure and ground state.", "The gap in r²SCAN is typically 20 to 30% too narrow, by our tests."], "values": {"host_band_gap_eV": 2.12, "stable_charges": [1, 0, -1], "transition_levels": [{"charges": "+1/0", "above_valence_band_eV": 0.57, "below_conduction_band_eV": 1.55}, {"charges": "0/-1", "above_valence_band_eV": 1.19, "below_conduction_band_eV": 0.92}]}, "structure": {"cell": {"a": 7.087, "c": 19.208}, "sites": [["K", "6c", 0, 0, 0.194], ["Pt", "3a", 0, 0, 0], ["Pt", "9e", 0.5, 0, 0], ["S", "18h", 0.1704, 0.8296, 0.0613]], "relaxed_in": "r²SCAN", "starting_structure": "a measured one from the Crystallography Open Database"}, "ground_state": {"method": "r²SCAN", "program": "our DFT code", "energy_above_hull_meV_per_atom": 0, "magnetic_order": "none"}, "notes_on_the_results": {"notes": ["VASP then ran HSE06 on three of the defect's structures and on the perfect cell, with the atoms held. Those are the states that were stable in r²SCAN or might become so, and the hybrid hasn't tested any other charge. The valence-band top is the perfect cell's highest level, moved by r²SCAN's step from its k-point to the true top, and the gap of 2.1 eV is HSE06's by our DFT code. These values leave out spin–orbit coupling, which narrows the ground state's gap by 0.10 eV.", "As the Fermi level rises through the gap, the defect's charge goes from +1 to 0, then −1. (+1/0) lies 0.57 eV above the valence-band top and 1.55 eV below the conduction-band bottom. (0/−1) lies 1.19 eV above the valence-band top and 0.92 eV below the conduction-band bottom.", "Counting from the valence-band top, the study from r²SCAN's energies, in the same gap, has (+1/0) at 0.70 eV; (0/−1) at 1.27 eV.", "At a charge of −1, it has 3 Pt at 2.33 to 2.41 Å, where S had 3 Pt at 2.34 to 2.40 Å. At a charge of 0, with one unpaired electron and 60% of the atoms' spin on one P and two Pt, it has 3 Pt at 2.27 to 2.35 Å, where S had 3 Pt at 2.34 to 2.40 Å. At a charge of +1, it has 3 Pt at 2.20 to 2.28 Å, where S had 3 Pt at 2.34 to 2.40 Å, and lies 0.4 Å off the site."], "on_the_method": {"known_error": "Only two deep acceptors' levels were checked, which were 0.06 and 0.13 eV deeper than measured."}}, "run_times": {"this_property": ["Our DFT code, r²SCAN single point (12 atoms, 50 k-points): 4 s on 4 vCPUs (Intel Xeon 6975P-C).", "Our DFT code, HSE06 single point (12 atoms, 4×4×4 k-mesh): 22 s on 16 vCPUs (AMD EPYC).", "Our DFT code, r²SCAN single point with band energies (12 atoms, 4×4×4 k-mesh, bands at 4 k-points): 9 s on 4 vCPUs (Intel Xeon).", "Our DFT code, r²SCAN DFPT Γ-point phonons, permittivity and Born charges with their ground state (12 atoms, 108 k-points, further k-points of its own for the field's response): 56 s on 16 vCPUs (AMD EPYC).", "pydefect, finite-size charge corrections, 9 runs: 2 to 3 s each on 4 vCPUs (AMD EPYC), summing to 19 s.", "Its runs, timed or not, include those on the perfect crystal, and the semilocal search for the defect's structures."]}}